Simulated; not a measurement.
{"formula": "MgCdTe2", "space_group": "P-4m2", "property": "electronic permittivity and Born charges", "method": {"name": "HSE06 perturbation theory, with the ions held, on the structure from r²SCAN+rVV10", "program": "dft", "known_error": "In our tests of HSE06 on 19 crystals without moments, the electronic permittivity was typically 2% from the measured one, and at worst 35% too low."}, "notes": ["The indices and the reflectance, at normal incidence, hold well below the gap and above the vibrations, and the polarisability is by Clausius and Mossotti's relation. A single permittivity is a mean over directions, and the single index and the reflectance follow from the mean electronic permittivity. The principal indices are listed lowest first, and the birefringence is their spread.", "Tensors have x along a and y in the plane of a and b, and a Born tensor is that of the atom at its site's listed position, with a row for each direction of the field.", "The structure's stability wasn't tested in HSE06.", "The values leave out spin–orbit coupling.", "The remaining notes are on the crystal's structure and ground state.", "The gap in r²SCAN+rVV10 is typically 20 to 30% too narrow, by our tests.", "With spin–orbit coupling a gap in r²SCAN+rVV10 is usually too narrow, so it needn't be nearer the real one than the gap without."], "values": {"electronic_permittivity": 5.9, "refractive_index": 2.43, "principal_refractive_indices": [2.422, 2.433, 2.433], "birefringence": 0.012, "reflectance_below_the_gap": 0.174, "electronic_polarisability_Å3_per_formula_unit": 20.1, "electronic_permittivity_tensor": [[5.92, 0, 0], [0, 5.92, 0], [0, 0, 5.87]], "born_charges_e": [{"site": "Mg", "mean": 1.92, "tensor": [[1.86, 0, 0], [0, 1.86, 0], [0, 0, 2.04]]}, {"site": "Cd", "mean": 2.16, "tensor": [[2.22, 0, 0], [0, 2.22, 0], [0, 0, 2.05]]}, {"site": "Te", "mean": -2.04, "tensor": [[-2.15, 0, 0], [0, -1.93, 0], [0, 0, -2.04]]}]}, "structure": {"cell": {"a": 4.589, "c": 6.454}, "sites": [["Mg", "1a", 0, 0, 0], ["Cd", "1c", 0.5, 0.5, 0.5], ["Te", "2g", 0, 0.5, 0.2445]], "relaxed_in": "r²SCAN+rVV10", "starting_structure": "a calculated one from the Materials Project"}, "ground_state": {"method": "r²SCAN+rVV10", "program": "dft", "energy_above_hull_meV_per_atom": 3, "magnetic_order": "none"}, "run_times": {"this_property": ["HSE06 single point (4 atoms, 36 k-points): 6 s on 16 vCPUs (AMD EPYC).", "HSE06 DFPT permittivity and Born charges with their ground state (4 atoms, 36 k-points, 384-point k-mesh for the field's response in a reduced basis, 18-point k-mesh for the exact exchange in that response): 5.6 min on 16 vCPUs (AMD EPYC).", "Together these used 92 vCPU-minutes."]}}